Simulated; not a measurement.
{"formula": "Ir2CuAl8", "space_group": "Immm", "property": "Mössbauer parameters", "of": {"nucleus": "193Ir"}, "method": {"name": "r²SCAN", "program": "dft", "known_error": "These runs use's own PAW data, which differ from the ground state's."}, "notes": ["Spin–orbit coupling is left out, which can move the gradients at and beside Ir. In our tests it moved some heavy elements' by next to nothing, and Bi's in Bi₂Se₃ by over half.", "The line was fitted to shifts from −2.26 to +0.26 mm/s, so one outside that range may be further off."], "values": {"sites": {"Ir": {"isomer_shift_mm_per_s": 0.34, "quadrupole_splitting_mm_per_s": 0.88, "Vzz_1e21_V_per_m2": 5.44, "asymmetry": 0.52, "Vzz_axis": "along c (towards a neighbouring Cu)"}}}, "structure": {"cell": {"a": 4.203, "b": 7.765, "c": 10.073}, "sites": [["Ir", "4i", 0, 0, 0.2805], ["Cu", "2a", 0, 0, 0], ["Al", "4h", 0, 0.1693, 0.5], ["Al", "4j", 0.5, 0, 0.1315], ["Al", "8l", 0, 0.2915, 0.1563]], "relaxed_in": "r²SCAN", "starting_structure": "a calculated one from the Alexandria database"}, "ground_state": {"method": "r²SCAN", "program": "dft", "energy_above_hull_meV_per_atom": 93, "magnetic_order": "none"}, "notes_on_the_results": {"notes": ["The parameters are for atoms at rest. Velocities are for the γ ray of 73 keV. The splitting has the sign of eQVzz, for the ground level's tabulated quadrupole moment Q of +751 mb (Stone, IAEA, INDC(NDS)-0833, 2021).", "By Löwdin's projections in the DFT code, Ir's d orbitals hold 8.18 electrons, and dxy + dx²−y² − (dxz + dyz)/2 − dz² is +0.01, with z along the axis of Vzz. These counts move charge from anions to cations, so they compare only between sites with like neighbours, and to about 0.03 electron. A positive imbalance makes Vzz more positive, but uneven p orbitals, which aren't counted, often outweigh it.", "The isomer shift is against Ir metal, from the density at the nucleus by a straight line that is fitted to the measured shifts of 7 sites. So few sites make the known error itself unsure, and five of them are complex ions, which we calculated in salts of our own choice."]}, "run_times": {"this_property": ["r²SCAN single point with electric field gradients (11 atoms, 1,215 k-points): 88 s on 4 vCPUs (Intel Xeon).", "r²SCAN single point with electric field gradients on a coarser k-mesh as a check (11 atoms, 540 k-points): 36 s on 4 vCPUs (Intel Xeon).", "r²SCAN single point (11 atoms, 540 k-points): 43 s on 4 vCPUs (Intel Xeon).", "Together these used 11 vCPU-minutes."]}}